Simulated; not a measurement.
{"formula": "KYS2", "space_group": "R-3m", "property": "Seebeck coefficient against doping and temperature", "of": {"carriers": "electrons"}, "method": {"name": "Boltzmann equation at a constant relaxation time, on r²SCAN's bands with spin–orbit coupling and without rVV10", "program": "The DFT code and BoltzTraP2 26.3.1", "known_error": "In our only tests with gaps over 1 eV in r²SCAN, on three oxides and TiCoSb, whose gaps reach 2.2 eV, it fell short of all 14 measured coefficients, typically by a third."}, "notes": ["BoltzTraP2 interpolated the bands from 231 k-points that symmetry leaves distinct, and misses further points near the edges by about 1 meV.", "Each mass is that of one parabolic band with as many electrons and the same conductivity or Seebeck coefficient.", "The values without an axis are for grains of all orientations side by side.", "While one sign of carrier conducts, the coefficient depends on how the relaxation time changes with energy, and not on its length. The second set of values has scattering in proportion to the density of states, which in doped crystals missed measurements by more, nearly always falling short, and sometimes had the wrong sign.", "The highest power factor is sought among the dopings of 10¹⁷ to 10²¹ per cm³ that give the coefficient the carriers' own sign, and leave the Fermi level within 0.5 eV of the gap.", "Doping only moves the Fermi level in the static crystal's bands, which is crude at 10²¹ per cm³. Phonon drag and polarons are left out, and whether the crystal can be so doped or so heated isn't calculated.", "The remaining notes are on the crystal's structure and ground state.", "The gap in r²SCAN+rVV10 is typically 20 to 30% too narrow, by our tests."], "structure": {"cell": {"a": 4.025, "c": 21.805}, "sites": [["K", "3a", 0, 0, 0], ["Y", "3b", 0, 0, 0.5], ["S", "6c", 0, 0, 0.2348]], "relaxed_in": "r²SCAN+rVV10", "starting_structure": "a measured one from the Crystallography Open Database"}, "values": {"net_doping_per_cm3": [1e+18, 1e+19, 1e+20, 1e+21], "seebeck_coefficient_microvolt_per_K": {"300 K": [-541, -344, -161, -45], "600 K": [-632, -434, -242, -87], "900 K": [-687, -489, -294, -123]}, "seebeck_coefficient_with_scattering_by_density_of_states_microvolt_per_K": {"300 K": [-490, -295, -121, -24], "600 K": [-581, -384, -194, -50], "900 K": [-633, -435, -241, -77]}, "seebeck_coefficient_by_axis_microvolt_per_K": {"a": {"300 K": [-542, -345, -162, -47], "600 K": [-634, -436, -244, -91], "900 K": [-691, -493, -298, -130]}, "c": {"300 K": [-539, -342, -158, -40], "600 K": [-626, -428, -235, -74], "900 K": [-674, -476, -280, -100]}}, "conductivity_over_relaxation_time_1e18_per_ohm_m_s": {"300 K": [0.048, 0.48, 4.8, 43], "600 K": [0.047, 0.46, 4.6, 42], "900 K": [0.045, 0.45, 4.4, 41]}, "conductivity_over_relaxation_time_by_axis_1e18_per_ohm_m_s": {"a": {"300 K": [0.054, 0.54, 5.3, 49], "600 K": [0.052, 0.52, 5.2, 49], "900 K": [0.051, 0.51, 5.1, 48]}, "c": {"300 K": [0.037, 0.37, 3.7, 31], "600 K": [0.035, 0.35, 3.4, 29], "900 K": [0.032, 0.32, 3.1, 27]}}, "fermi_level_above_the_conduction_band_bottom_eV": {"300 K": [-0.1, -0.04, 0.04, 0.23], "600 K": [-0.25, -0.13, 0.0, 0.22], "900 K": [-0.43, -0.25, -0.06, 0.2]}, "conductivity_mass_in_electron_masses": {"300 K": [0.58, 0.58, 0.59, 0.65], "600 K": [0.61, 0.61, 0.61, 0.67], "900 K": [0.63, 0.63, 0.64, 0.69]}, "seebeck_mass_in_electron_masses": {"300 K": [1.4, 1.4, 1.5, 1.5], "600 K": [1.5, 1.5, 1.5, 1.5], "900 K": [1.5, 1.5, 1.5, 1.6]}, "highest_power_factor_over_relaxation_time_1e10_W_per_m_K2_s": {"300 K": 13, "600 K": 35, "900 K": 63}, "doping_at_that_power_factor_per_cm3": {"300 K": 2e+20, "600 K": 4e+20, "900 K": 8e+20}, "seebeck_coefficient_at_that_power_factor_microvolt_per_K": {"300 K": -132, "600 K": -132, "900 K": -135}, "gap_of_these_bands_eV": 2.68}, "ground_state": {"method": "r²SCAN+rVV10", "program": "dft", "energy_above_hull_meV_per_atom": 0, "magnetic_order": "none"}, "notes_on_the_results": {"notes": ["The bands have a gap of 2.68 eV, against a gap of 2.71 eV without spin–orbit coupling.", "Within 0.3 eV of their bottom, the conduction bands have minima at the zone-boundary point k = (0, 0.5, 1) (3 valleys). Here k is in the reciprocal axes of the conventional cell. Valleys with a barrier of under 15 meV between them count as one."]}, "run_times": {"this_property": ["r²SCAN single point, 2 runs (4 atoms): 3 s (108 k-points) and 5 s (400 k-points) on 4 vCPUs (AMD EPYC).", "r²SCAN single point with band energies, 2 runs (4 atoms, 108 k-points): 5 s (bands at 8 k-points) and 6 s (bands at 68 k-points) on 4 vCPUs (AMD EPYC).", "r²SCAN+SOC single point with band energies (4 atoms, 108 k-points, bands at 50 k-points): 14 s on 4 vCPUs (Intel Xeon).", "r²SCAN+SOC single point with band energies, 2 runs (4 atoms, 108 k-points): 6 s (bands at 133 k-points) and 6 s (bands at 88 k-points) on 16 vCPUs (AMD EPYC).", "BoltzTraP2, band interpolation and Boltzmann transport (4 atoms, 4 bands, 231 irreducible k-points): 7 s on 4 vCPUs (AMD EPYC).", "BoltzTraP2, band interpolation and search for valleys (4 atoms, 4 bands, 231 irreducible k-points): 4 s on 4 vCPUs (AMD EPYC).", "Together these used 6.1 vCPU-minutes."]}}